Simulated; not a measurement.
{"formula": "PdAsS", "space_group": "P2_13", "property": "vacancy", "of": {"defect": "S vacancy", "charge": 0}, "method": {"name": "r²SCAN supercell, relaxed in a fixed cell", "program": "dft", "known_error": "In 25 pure metals the vacancy's energy was 0.3 eV from the measured one on average and up to 1.1 eV off; no alloy or metallic compound was checked, and of magnetic compounds only two oxides, whose O vacancies were 0.3 and 0.9 eV too high."}, "notes": ["It is in a supercell of 48 atoms that repeats every 10.4 Å.", "In the compound the chemical potential of S is at most its element's, and wherever it is lower, the vacancy costs less by as much."], "structure": {"cell": {"a": 5.992}, "sites": [["Pd", "4a", 0.2491, 0.2491, 0.2491], ["As", "4a", 0.6381, 0.6381, 0.6381], ["S", "4a", 0.8563, 0.8563, 0.8563]], "relaxed_in": "r²SCAN", "starting_structure": "a measured one from the Crystallography Open Database"}, "values": {"formation_energy_with_its_atom_put_in_its_element_eV": 1.53, "the_same_with_no_atom_moved_eV": 1.91, "element_as": "orthorhombic S₈ (space group Fddd)", "change_of_net_moment_muB": 0.0}, "ground_state": {"method": "r²SCAN", "program": "dft", "energy_above_hull_meV_per_atom": 0, "magnetic_order": "none"}, "notes_on_the_results": {"notes": ["Relaxing moves the nearest atoms: 1 As by 0.38 Å inwards; 3 Pd by 0.06 Å outwards on average.", "A learned potential (PET-OMat) gave DFT its first guess, and found no other low minimum by pushing the atoms around this vacancy. From the undistorted crystal, DFT reached the same energy."]}, "run_times": {"this_property": ["The learned potential PET-OMat, relaxations of a supercell with a vacancy (47 atoms, 1 defect position): 30 s on 16 vCPUs (AMD EPYC).", "r²SCAN relaxation in a fixed cell, 3 runs (3×3×3 k-mesh): from 2.4 min (48 atoms, 4 steps) to 5.1 min (47 atoms, 4 steps) on 16 vCPUs, summing to 11 min.", "r²SCAN single point, 6 runs (47 atoms): from 51 s (3×3×3 k-mesh) to 5.3 min (6×6×6 k-mesh) on 16 vCPUs, summing to 19 min.", "r²SCAN single point, 2 runs (12 atoms): 11 s (108 k-points) and 44 s (864 k-points) on 4 vCPUs (Intel Xeon).", "Together these used 8.3 vCPU-hours.", "Its runs, timed or not, include those on the perfect crystal, but not any shared ones behind its element's energy."]}}